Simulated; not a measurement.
{"formula": "BaCu2SnSeS3", "space_group": "P1", "property": "Seebeck coefficient against doping and temperature", "of": {"carriers": "holes"}, "method": {"name": "Boltzmann equation at a constant relaxation time, on r²SCAN's bands with spin–orbit coupling and without rVV10", "program": "The DFT code and BoltzTraP2 26.3.1", "known_error": "In our only tests with gaps over 1 eV in r²SCAN, on three oxides and TiCoSb, whose gaps reach 2.2 eV, it fell short of all 14 measured coefficients, typically by a third."}, "notes": ["BoltzTraP2 interpolated the bands from 318 k-points that symmetry leaves distinct, and misses further points near the edges by about 1 meV.", "Each mass is that of one parabolic band with as many holes and the same conductivity or Seebeck coefficient.", "The values without an axis are for grains of all orientations side by side. In so low a symmetry the axes are the conductivity's principal ones, which are found anew at each doping and temperature.", "While one sign of carrier conducts, the coefficient depends on how the relaxation time changes with energy, and not on its length. The second set of values has scattering in proportion to the density of states, which in doped crystals missed measurements by more, nearly always falling short, and sometimes had the wrong sign.", "Doping only moves the Fermi level in the static crystal's bands, which is crude at 10²¹ per cm³. Phonon drag and polarons are left out, and whether the crystal can be so doped or so heated isn't calculated.", "The remaining notes are on the crystal's structure and ground state.", "r²SCAN+rVV10 puts Cu's and Ag's filled d levels too high, so such a compound's gap is typically 0.6 to 1.1 eV too narrow, and can close."], "caution": "Some of these results are doubtful; see the notes after them.", "values": {"net_doping_per_cm3": [1e+18, 1e+19, 1e+20, 1e+21], "seebeck_coefficient_microvolt_per_K": {"300 K": [601, 405, 227, 94], "600 K": [723, 525, 330, 153], "900 K": [699, 574, 378, 187]}, "seebeck_coefficient_with_scattering_by_density_of_states_microvolt_per_K": {"300 K": [487, 291, 114, 45], "600 K": [624, 426, 235, 93], "900 K": [-103, 484, 306, 135]}, "seebeck_coefficient_by_axis_microvolt_per_K": {"best conducting": {"300 K": [590, 394, 216, 90], "600 K": [717, 519, 325, 152], "900 K": [721, 573, 376, 188]}, "second": {"300 K": [646, 450, 267, 106], "600 K": [742, 544, 347, 155], "900 K": [679, 580, 383, 186]}, "third": {"300 K": [610, 414, 234, 94], "600 K": [724, 526, 331, 149], "900 K": [544, 571, 376, 184]}}, "conductivity_over_relaxation_time_1e18_per_ohm_m_s": {"300 K": [0.022, 0.22, 2.0, 14], "600 K": [0.015, 0.15, 1.4, 12], "900 K": [0.013, 0.12, 1.2, 11]}, "conductivity_over_relaxation_time_by_axis_1e18_per_ohm_m_s": {"best conducting": {"300 K": [0.051, 0.5, 4.4, 28], "600 K": [0.031, 0.31, 3.0, 25], "900 K": [0.026, 0.25, 2.4, 22]}, "second": {"300 K": [0.012, 0.12, 1.2, 11], "600 K": [0.011, 0.11, 1.0, 9.6], "900 K": [0.0096, 0.089, 0.88, 8.1]}, "third": {"300 K": [0.0036, 0.036, 0.33, 2.5], "600 K": [0.0025, 0.025, 0.25, 2.1], "900 K": [0.0024, 0.02, 0.2, 1.8]}}, "undoped_seebeck_coefficient_microvolt_per_K": {"600 K": -658, "900 K": -428}, "undoped_seebeck_coefficient_with_scattering_by_density_of_states_microvolt_per_K": {"600 K": -953, "900 K": -628}, "undoped_seebeck_coefficient_by_axis_microvolt_per_K": {"best conducting": {"600 K": -509, "900 K": -320}, "second": {"600 K": -761, "900 K": -496}, "third": {"600 K": -901, "900 K": -616}}, "undoped_conductivity_over_relaxation_time_1e18_per_ohm_m_s": {"600 K": 9.3e-05, "900 K": 0.0068}, "undoped_conductivity_over_relaxation_time_by_axis_1e18_per_ohm_m_s": {"best conducting": {"600 K": 0.00014, "900 K": 0.01}, "second": {"600 K": 9.2e-05, "900 K": 0.0067}, "third": {"600 K": 4.7e-05, "900 K": 0.0034}}, "undoped_carriers_of_each_sign_per_cm3": {"600 K": 1000000000000000.0, "900 K": 9.7e+16}, "fermi_level_below_the_valence_band_top_eV": {"300 K": [-0.11, -0.05, 0.01, 0.11], "600 K": [-0.3, -0.18, -0.06, 0.08], "900 K": [-0.52, -0.34, -0.16, 0.04]}, "conductivity_mass_in_electron_masses": {"300 K": [1.3, 1.3, 1.4, 2.0], "600 K": [1.9, 1.9, 2.0, 2.3], "900 K": [2.4, 2.4, 2.4, 2.7]}, "seebeck_mass_in_electron_masses": {"300 K": [2.3, 2.3, 2.6, 3.4], "600 K": [3.0, 3.0, 3.0, 3.1], "900 K": [2.9, 2.9, 2.9, 2.9]}, "highest_power_factor_over_relaxation_time_1e10_W_per_m_K2_s": {"300 K": 14, "600 K": 29, "900 K": 37}, "doping_at_that_power_factor_per_cm3": {"300 K": 5e+20, "600 K": 9e+20, "900 K": 1e+21}, "seebeck_coefficient_at_that_power_factor_microvolt_per_K": {"300 K": 131, "600 K": 164, "900 K": 187}, "gap_of_these_bands_eV": 1.15}, "structure": {"cell": {"a": 6.273, "b": 6.442, "c": 6.338, "alpha": 60.68, "beta": 60.45, "gamma": 79.04}, "sites": [["Ba", "1a", 0, 0, 0], ["Cu", "1a", 0.1981, 0.6132, 0.6552], ["Cu", "1a", 0.7738, 0.3732, 0.4918], ["Sn", "1a", 0.4936, 0.4932, 0.0094], ["Se", "1a", 0.4927, 0.8483, 0.5853], ["S", "1a", 0.1379, 0.4909, 0.4174], ["S", "1a", 0.5048, 0.1598, 0.9288], ["S", "1a", 0.8502, 0.4955, 0.0648]], "relaxed_in": "r²SCAN+rVV10", "starting_structure": "a calculated one from the Open Quantum Materials Database"}, "ground_state": {"method": "r²SCAN+rVV10", "program": "dft", "energy_above_hull_meV_per_atom": 34, "magnetic_order": "none"}, "notes_on_the_results": {"notes": ["The undoped crystal's own electrons and holes change the coefficient by 10 μV/K or more up to 10¹⁸ per cm³ at 900 K, and the second set's often at heavier doping and lower temperature too. Those values hang on the gap, and on giving electrons and holes the same relaxation time. r²SCAN usually makes a gap too narrow. HSE06 gives these bands a gap of 1.97 eV.", "The bands have a gap of 1.15 eV, against a gap of 1.16 eV without spin–orbit coupling.", "Within 0.3 eV of their top, the valence bands have maxima at Γ (one valley) and at Γ (one valley, 0.13 eV lower).", "The undoped values hang on the gap, and the coefficient above all on the assumption that electrons and holes have the same relaxation time. At 600 and 900 K they hold only for a perfect crystal, since a real one's defects can outnumber so few carriers. At 600 K the coefficient can be tens of μV/K off, since the sums count no state over 18 kT from the Fermi level. At 300 K the gap is too wide for the sums to give them.", "The highest power factor is sought among the dopings of 10¹⁷ to 10²¹ per cm³ that give the coefficient the carriers' own sign, and leave the Fermi level within 0.5 eV of the gap. At 900 K it is still rising at one of those limits.", "The remaining notes are on the crystal's structure and ground state.", "The crystal's relaxation moved far from the starting structure."]}, "run_times": {"this_property": ["r²SCAN single point (8 atoms, 4×4×4 k-mesh): 23 s on 4 vCPUs (AMD EPYC).", "r²SCAN single point (8 atoms, 6×6×6 k-mesh): 16 s on 16 vCPUs (AMD EPYC).", "r²SCAN single point with band energies (8 atoms, 4×4×4 k-mesh, bands at 228 k-points): 14 s on 16 vCPUs (AMD EPYC).", "r²SCAN single point with band energies (8 atoms, 4×4×4 k-mesh, bands at 7 k-points): 22 s on 4 vCPUs (AMD EPYC).", "r²SCAN+SOC single point with band energies, 3 runs (8 atoms, 4×4×4 k-mesh): from 28 s (bands at 163 k-points) to 77 s (bands at 67 k-points) on 16 vCPUs, summing to 2.5 min.", "BoltzTraP2, band interpolation and Boltzmann transport (8 atoms, 14 bands, 318 irreducible k-points): 9 s on 4 vCPUs (Intel Xeon).", "BoltzTraP2, band interpolation and search for valleys (8 atoms, 14 bands, 318 irreducible k-points): 4 s on 4 vCPUs (Intel Xeon).", "Together these used 53 vCPU-minutes."]}}